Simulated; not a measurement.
{"formula": "Tl8TeCl6", "space_group": "R-3", "property": "electric field gradients and quadrupole couplings", "method": {"name": "r²SCAN+rVV10", "program": "dft", "known_error": "In our tests on 74 crystals, 83 quadrupole couplings of various elements lay typically 10% from the measured ones, and within 25% four times in five, though small ones can be far off."}, "notes": ["The gradients are for atoms at rest. Vzz is the tensor's principal value of largest size. A coupling is the size of eQVzz/h, for the isotope's tabulated quadrupole moment Q (Stone, IAEA, INDC(NDS)-0833, 2021). A site's number counts its element's sites in the structure's order.", "Spin–orbit coupling is left out, which can move the gradients at and beside Tl and Te. In our tests it moved some heavy elements' by next to nothing, and Bi's in Bi₂Se₃ by over half.", "We haven't compared a gradient at Tl1 and Tl2 with measurement, so the known error doesn't cover it.", "The remaining notes are on the crystal's structure and ground state.", "Without spin–orbit coupling, the gap in r²SCAN+rVV10 of a halide of Tl or Pb is typically about 10% too narrow.", "With spin–orbit coupling a gap in r²SCAN+rVV10 is usually too narrow, so it needn't be nearer the real one than the gap without."], "caution": "Some of these results are doubtful; see the notes after them.", "values": {"sites": {"Tl1": {"Vzz_1e21_V_per_m2": -20.4, "asymmetry": 0.0}, "Tl2": {"Vzz_1e21_V_per_m2": -9.59, "asymmetry": 0.75}, "Te": {"Vzz_1e21_V_per_m2": 15.6, "asymmetry": 0.0}, "Cl": {"Vzz_1e21_V_per_m2": -2.86, "asymmetry": 0.85, "Vzz_axis": "at 74° to its shortest bond (to Tl)", "isotope": "35Cl", "quadrupole_coupling_size_MHz": 5.64, "highest_NQR_line_MHz": 3.15}}}, "structure": {"cell": {"a": 13.149, "c": 9.79}, "sites": [["Tl", "6c", 0, 0, 0.3315], ["Tl", "18f", 0.0541, 0.255, 0.161], ["Te", "3a", 0, 0, 0], ["Cl", "18f", 0.0611, 0.2563, 0.6738]], "relaxed_in": "r²SCAN+rVV10", "starting_structure": "a calculated one from the Alexandria database"}, "ground_state": {"method": "r²SCAN+rVV10", "program": "dft", "energy_above_hull_meV_per_atom": 88, "magnetic_order": "none"}, "notes_on_the_results": {"notes": ["By Löwdin's projections, Cl's p orbital along the axis of Vzz holds 1.85 electrons, and the two across it 1.79 each on average. These counts move charge from anions to cations, so they compare only between sites with like neighbours, and to about 0.03 electron. In our tests an imbalance of under 0.2 electron followed the gradient poorly.", "Where the asymmetry is near 1, Vzz's sign and axis say little."]}, "run_times": {"this_property": ["r²SCAN+rVV10 single point with electric field gradients (15 atoms, 100 k-points): 6 s on 16 vCPUs (AMD EPYC).", "r²SCAN+rVV10 single point (15 atoms, 100 k-points): 13 s on 16 vCPUs (Intel Xeon).", "Together these used 5.1 vCPU-minutes."]}}